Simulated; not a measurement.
{"property": "formation energy and charge levels of a defect in a 2D semiconductor or insulator", "host": "monolayer MoSe₂ (2H)", "formula": "MoSe2", "defect": "the atoms of SiH on a site of Se", "symbol": "SiH_Se", "series": ["Groups on a site of Se, in monolayer MoSe₂, with what is put in changing", "Monolayers with SiH on the site of an anion, with the host changing"], "method": "Plane-wave PAW DFT in our DFT code, on a free-standing monolayer that repeats only in its plane, with no symmetry and no vibrations. r²SCAN+rVV10 made 77 rough relaxations in a cell of 48 sites at one k-point, from different sites, remade bonds, random moves and net spins, and from the lowest neutral shapes among 120 relaxations in a learned potential. The search had no starts from the learned potential PET-MAD. In 3,051 other cases its starts gave a neutral form over 0.1 eV (4% of a typical gap) below the other first starts' in 1.0%, and such a form of another defect in 2.4%. That test covered only neutral states. r²SCAN+rVV10 relaxed the lowest few at each charge in the main cell of 108 sites at Γ, and HSE06, which has no dispersion here, relaxed the lowest few of those, and each charge's shape at the next. r²SCAN+rVV10 also tried HSE06's lowest. rev-vdW-DF2 relaxed only r²SCAN+rVV10's lowest, or failing that HSE06's. Each of these three functionals has its own lattice, which is held. Forces were brought under 0.025 eV/Å. The charges from −2 to +2 were tried. The screened hybrid is a single point on HSE06's structure. It is r²SCAN with a share of exact exchange that follows the sheet's calculated screening, from 6% at short range to 100% at long range. Spin–orbit coupling is only in the values that name it, which are single points with any moment along the normal. Each listed charge's lowest state in the main cell was tested by our DFT code's search for lower electronic states. A charged cell is corrected to a lone defect by our own form of the dielectric-slab correction (after Komsa and others, Phys. Rev. X 4, 031044), with r²SCAN+rVV10's static polarisabilities and the far atoms' potentials.", "lab_check_and_known_error": "This kind missed its lab check for levels, sites and ionisation energies, and passed it for the type of doping. The levels were measured by tunnelling in Mo and W dichalcogenides on substrates, while these sheets are free, and are themselves uncertain by 0.1 to 0.35 eV. With spin–orbit shifts added, HSE06's one-electron levels missed 21 measured depths by 0.30 eV on average (14% of the gap, against a mark of 10%), mostly by being shallower, and ordered 87% of clearly different pairs rightly. Its charge transition levels missed 12 by 0.29 eV (15%), the screened hybrid's by 0.27 (14%), and both ordered only 55% rightly. HSE06 had the measured type of doping in 24 of 26 cases, and the site, shape or spin in 10 of 14, some of them measured on thicker crystals, and two hosts' ionisation energies missed by 3% on average. Before doubtful measurements were set aside those were 25 of 29, 10 of 15 and, for three hosts, 6%. No formation energy was checked against a measurement. In r²SCAN+rVV10, and mostly in Mo and W dichalcogenides, a cell about twice as large moved formation energies and levels by 0.02 eV on average (under 1% of the mean energy or gap), though a shallow carrier's can move by 0.2. In that functional VASP repeated 49 formation energies to 0.02 eV on average (0.7% of their mean size), and 99 levels to under 0.01 eV (0.3% of the gap). In 59 cases from across this kind, a search with three times the starts found an HSE06 state that was over 0.1 eV lower (4% of a typical gap) at 10 of 195 charges, by up to 0.85 eV, though at none in a Mo or W dichalcogenide.", "definitions": "A defect counts as named while its guests stay near their sites and no other atom leaves its own by most of a bond. Other defects of the same atoms, such as swaps, weren't searched in full. Charge transition levels are thermodynamic, between the lowest shapes and spins found at each charge, and include the weakly screened energy of charging a sheet in vacuum. Of the band gaps, only the screened hybrid's and G₀W₀'s have that energy too, so a level just beyond another method's edge (a negative depth) can be inside a free sheet's gap. The screened hybrid's depths can be a few tenths of an eV too large, as its gap is mostly wider than G₀W₀'s and lacks spin–orbit coupling. A substrate or a dielectric would narrow the gap, and make donors and acceptors shallower. A carrier spreads over the cell if its mean weight on the outer half of the atoms is over 60% of that on all. A charge that is only such a carrier isn't counted, and a method that doesn't hold a charge has no value for its levels. A defect that is positive at mid-gap acts as a donor, and one that is negative as an acceptor, while a neutral one may still be a deep trap. There two charges are given where a level lies within 0.1 eV, and a neutral defect's spread carrier counts as given up. The screening length is 2π times the in-plane polarisability. One-electron levels are Kohn–Sham eigenvalues above that method's valence band, aligned by the far atoms with no charge correction. They're among the ten bands on either side of the last filled one, less those that spread over the cell. Without spin or spin–orbit coupling each holds two electrons. HSE06's solid reservoirs have r²SCAN+rVV10's cells, which are scaled to its own minimum unless they hold layers, chains or molecules. In a limit that is rich in one of the host's elements, the monolayer sets the other's, and no further compound is considered. A method in which the monolayer is unstable against its elements has no such limits. Heights count from the bent sheet, and nearest atoms are in Å from the defect's middle, with z along the normal. Moments are Hirshfeld's. A small v is a vacancy.", "notes": ["SiH_Se(+1) has another spin within 0.05 eV in HSE06, so its spin is undecided.", "At the charge +2, HSE06 didn't hold a further hole at the defect.", "At the charge -2, r²SCAN+rVV10 didn't hold a further electron at the defect.", "In the screened hybrid the charge +1 is stable over less than 0.15 eV, which is within the method's error."], "host_values": {"lattice_constants_Å": {"HSE06": [3.281], "r²SCAN+rVV10": [3.304], "rev-vdW-DF2": [3.304]}, "bonds_in_HSE06_Å": {"Mo–Se": [2.51]}, "band_gap_eV": {"HSE06": 1.98, "screened hybrid": 2.44, "r²SCAN+rVV10": 1.57, "rev-vdW-DF2": 1.49, "r²SCAN+rVV10 with spin–orbit coupling": 1.46, "G₀W₀ from r²SCAN, on HSE06's structure": 2.18}, "valence_band_from_the_vacuum_eV": {"HSE06": -5.72, "screened hybrid": -5.99, "r²SCAN+rVV10": -5.58, "rev-vdW-DF2": -5.53, "r²SCAN+rVV10 with spin–orbit coupling": -5.48}, "static_screening_length_in_r²SCAN+rVV10_Å": 49.5, "carriers_trapped_by_the_perfect_sheet": {"about": "In the same cells and methods, the sheet with no defect was searched for a pair of holes or of electrons that traps itself, from joined atoms and broken bonds, and in HSE06 for a single carrier, from a few distortions. A positive depth means that they are lower trapped than in the band, and a negative one that the state is metastable. No barrier to trapping was calculated, and none of this was checked against a measurement.", "states": [{"carriers": "an electron", "structure_in_HSE06": "No bond is made or broken. The largest moment is 0.53 μB, on Mo.", "transition": "(0/-1)", "below_the_conduction_band_eV": {"HSE06": -0.29, "screened hybrid": -0.07}}]}, "formation_energy_eV_per_formula_unit": {"HSE06": -2.31, "r²SCAN+rVV10": -2.05, "rev-vdW-DF2": -1.85}}, "formation_energy_when_neutral_eV": {"from diamond-structure Si, H₂ gas and solid Se (P3_121)": {"HSE06": 2.04, "r²SCAN+rVV10": 2.05, "rev-vdW-DF2": 1.91}, "on the two limits": "They are lower bounds, since a guest's own compounds with the host's elements may form first, which can raise them by several eV.", "Mo-rich, with Si from diamond-structure Si and H from H₂ gas": {"HSE06": 0.89, "r²SCAN+rVV10": 1.03, "rev-vdW-DF2": 0.99}, "Se-rich, with Si from diamond-structure Si and H from H₂ gas": {"HSE06": 2.04, "r²SCAN+rVV10": 2.05, "rev-vdW-DF2": 1.91}}, "charge_with_the_Fermi_level_at_mid_gap": {"HSE06": "-1", "screened hybrid": "-1", "r²SCAN+rVV10": "-1", "rev-vdW-DF2": "-1"}, "charges_stable_within_the_gap": {"HSE06": [0, -1], "screened hybrid": [1, 0, -1]}, "charge_transition_levels": [{"transition": "(+1/0)", "from_the_vacuum_eV": {"HSE06": -5.9, "screened hybrid": -5.88, "r²SCAN+rVV10": -5.83, "rev-vdW-DF2": -5.78}, "above_the_valence_band_eV": {"HSE06": -0.18, "screened hybrid": 0.11, "r²SCAN+rVV10": -0.25, "rev-vdW-DF2": -0.25}, "below_the_conduction_band_eV": {"HSE06": 2.16, "screened hybrid": 2.33, "r²SCAN+rVV10": 1.82, "rev-vdW-DF2": 1.74}}, {"transition": "(0/-1)", "from_the_vacuum_eV": {"HSE06": -5.05, "screened hybrid": -5.03, "r²SCAN+rVV10": -5.04, "rev-vdW-DF2": -5.02, "r²SCAN+rVV10 with spin–orbit coupling": -5.02}, "above_the_valence_band_eV": {"HSE06": 0.67, "screened hybrid": 0.95, "r²SCAN+rVV10": 0.54, "rev-vdW-DF2": 0.51, "r²SCAN+rVV10 with spin–orbit coupling": 0.46}, "below_the_conduction_band_eV": {"HSE06": 1.31, "screened hybrid": 1.48, "r²SCAN+rVV10": 1.03, "rev-vdW-DF2": 0.98, "r²SCAN+rVV10 with spin–orbit coupling": 1.0}}], "agreement_of_the_methods": "HSE06, r²SCAN+rVV10 and rev-vdW-DF2 agree on the sign of the formation energy from the elements, and span 0.14 eV, or 7% of the largest. HSE06, screened hybrid, r²SCAN+rVV10 and rev-vdW-DF2 agree on its charge at mid-gap. From the vacuum, the 4 functionals' (+1/0) levels span 0.12 eV, or 6% of HSE06's gap. From the vacuum, the 4 functionals' (0/-1) levels span 0.03 eV, or 2% of HSE06's gap.", "states": [{"charge": 1, "method": "HSE06", "net_spin_μB": 2, "structure": "One Si lies on a site of Se, with 1 H at 1.48 Å and 3 Mo at 2.49 Å. One H lies 1.44 Å outwards from a site of Se, with 1 Si at 1.48 Å.", "largest_moments_μB": ["Mo 0.32", "Mo 0.31", "Mo 0.31", "Si 0.21", "Mo 0.10", "Mo 0.10", "Mo 0.10"], "Bader_charges_e": ["Si +0.80", "H -0.64"], "one_electron_levels_in_the_gap_eV": {"HSE06": ["0.41 (×2): down, empty, 60% on Mo, 28% on Se, 12% on Si"]}, "charge_correction_eV": 0.71, "nearest_atoms": ["Si 0.00 0.00 1.56", "H 0.00 0.00 3.04", "Mo 0.00 -1.87 -0.09", "Mo 1.62 0.93 -0.09", "Mo -1.62 0.93 -0.09", "Se -1.62 2.80 1.61", "Se 1.62 -2.81 1.61", "Se 3.24 0.00 1.61", "Se -3.24 0.00 1.61", "Se 1.62 2.80 1.61", "Se -1.62 -2.81 1.61", "Se 0.00 0.00 -1.76"], "next_states_found": [{"higher_by_eV": {"HSE06": 0.01}, "net_spin_μB": 0, "structure": "One Si lies 0.08 Å inwards and 0.10 Å sideways from a site of Se, with 1 H at 1.49 Å and 3 Mo at 2.41 and 2.52 (×2) Å. One H lies 1.41 Å outwards from a site of Se, with 1 Si at 1.49 Å."}]}, {"charge": 0, "method": "HSE06", "net_spin_μB": 1, "structure": "One Si lies 0.12 Å inwards and 0.06 Å sideways from a site of Se, with 1 H at 1.49 Å and 3 Mo at 2.43, 2.48 and 2.51 Å. One H lies 1.37 Å outwards from a site of Se, with 1 Si at 1.49 Å.", "largest_moments_μB": ["Mo 0.36", "Mo 0.25", "Si 0.10", "Mo 0.09", "Mo 0.07", "Mo -0.05"], "Bader_charges_e": ["Si +0.80", "H -0.66"], "one_electron_levels_in_the_gap_eV": {"HSE06": ["0.63: down, empty, 59% on Mo, 27% on Se, 12% on Si"], "r²SCAN+rVV10 with spin–orbit coupling": ["0.21: empty"]}, "nearest_atoms": ["Si 0.02 0.00 1.49", "H -0.02 0.00 2.98", "Mo 1.62 0.96 -0.07", "Mo -0.10 -1.92 -0.08", "Mo -1.71 0.90 -0.09", "Se -0.04 -0.01 -1.71", "Se 3.22 0.00 1.62", "Se 1.56 -2.81 1.60", "Se -1.65 2.77 1.60", "Se 1.60 2.81 1.63", "Se -3.28 -0.03 1.62", "Se -1.68 -2.82 1.63"]}, {"charge": -1, "method": "HSE06", "net_spin_μB": 0, "structure": "One Si lies 0.17 Å inwards from a site of Se, with 1 H at 1.49 Å and 3 Mo at 2.45 Å. One H lies 1.32 Å outwards from a site of Se, with 1 Si at 1.49 Å.", "Bader_charges_e": ["Si +0.83", "H -0.67"], "one_electron_levels_in_the_gap_eV": {"HSE06": ["0.14 (×2): filled, 71% on Mo, 24% on Se"], "r²SCAN+rVV10 with spin–orbit coupling": ["0.02 (×2): filled", "0.15 (×2): filled"]}, "charge_correction_eV": 0.72, "nearest_atoms": ["Si 0.00 0.00 1.44", "H 0.00 0.00 2.93", "Mo 0.00 -1.93 -0.08", "Mo -1.67 0.96 -0.08", "Mo 1.67 0.96 -0.08", "Se 0.00 0.00 -1.70", "Se -1.62 2.81 1.61", "Se 1.62 -2.81 1.61", "Se 3.24 0.00 1.61", "Se 1.62 2.81 1.61", "Se -3.24 0.00 1.61", "Se -1.62 -2.81 1.61"]}], "lowest_neutral_shapes_of_the_search": [{"method": "r²SCAN+rVV10, roughly, in the small cell", "above_the_lowest_eV": 0.0, "net_spin_μB": 1, "structure": "One Si lies 0.11 Å inwards and 0.05 Å sideways from a site of Se, with 1 H at 1.49 Å and 3 Mo at 2.44, 2.49 and 2.51 Å. One H lies 1.38 Å outwards from a site of Se, with 1 Si at 1.49 Å."}, {"method": "r²SCAN+rVV10, roughly, in the small cell", "above_the_lowest_eV": 1.03, "net_spin_μB": 1, "structure": "One Si lies 0.12 Å inwards and 0.30 Å sideways from a site of Se, with 1 H at 1.59 Å and 3 Mo at 2.43 (×2) and 2.64 Å. One H lies 0.13 Å outwards and 1.26 Å sideways from a site of Se, with 1 Si at 1.59 Å and 1 Mo at 1.83 Å."}, {"method": "r²SCAN+rVV10, roughly, in the small cell", "above_the_lowest_eV": 1.09, "net_spin_μB": 1, "structure": "One Si lies 0.13 Å inwards and 0.05 Å sideways from a site of Se, with 3 Mo at 2.45 and 2.49 (×2) Å. One H lies 0.07 Å from the sheet's middle plane, in a hollow, with 3 Mo at 1.90 (×2) and 1.95 Å."}, {"method": "r²SCAN+rVV10, roughly, in the small cell", "above_the_lowest_eV": 1.46, "net_spin_μB": 1, "structure": "One Si lies 0.26 Å outwards and 0.35 Å sideways from a site of Se, with 1 H at 1.59 Å and 3 Mo at 2.59, 2.61 and 2.89 Å. One H lies 0.12 Å outwards and 1.23 Å sideways from a site of Se, with 1 Si at 1.59 Å and 1 Mo at 1.83 Å."}], "run_times": ["r²SCAN+rVV10 single point in our DFT code (48 atoms): 16 s on 4 vCPUs (AMD EPYC).", "r²SCAN+rVV10 rough relaxations of the search, up to eight in turn, in our DFT code, 16 runs (49 atoms): 107 to 3,204 s each on 4 vCPUs (AMD EPYC 9755).", "relaxations with a learned potential, and not DFT (49 atoms): 9 s on one shared H100.", "r²SCAN+rVV10 single point in our DFT code, 5 runs (108 to 109 atoms): 47 to 243 s each on 16 vCPUs (AMD EPYC, AMD EPYC 9755, Intel Xeon 6975P-C).", "r²SCAN+rVV10 relaxation in our DFT code, 10 runs (109 atoms): 125 to 814 s each on 16 vCPUs (AMD EPYC 9755, Intel Xeon 6975P-C).", "HSE06 single point in our DFT code (108 atoms): 20 s on one H200.", "HSE06 relaxation in our DFT code, 6 runs (109 atoms): 15 to 88 s each on one H100.", "HSE06 search for a lower electronic state in our DFT code, 4 runs (109 atoms): 57 to 94 s each on one H100.", "r²SCAN+rVV10 search for a lower electronic state in our DFT code, 4 runs (109 atoms): 688 to 1,893 s each on 16 vCPUs (AMD EPYC 9755).", "screened hybrid single point in our DFT code (108 atoms): 43 s on one H200.", "screened hybrid single point with a search for a lower electronic state in our DFT code, 3 runs (109 atoms): 58 to 143 s each on one H100.", "rev-vdW-DF2 single point in our DFT code (108 atoms): 37 s on 16 vCPUs (AMD EPYC).", "rev-vdW-DF2 relaxation with a search for a lower electronic state in our DFT code, 3 runs (109 atoms): 194 to 585 s each on 16 vCPUs (AMD EPYC 9755).", "r²SCAN+rVV10 spin–orbit single point in our DFT code (108 atoms): 20 s on one H200.", "r²SCAN+rVV10 spin–orbit single point with a search for a lower electronic state in our DFT code, 3 runs (109 atoms): 26 to 174 s each on one H100."]}